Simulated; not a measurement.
{"formula": "Sc3SiN", "space_group": "P4/mbm", "property": "Bader charges", "method": {"name": "r²SCAN, with Bader's analysis of the density", "program": "our DFT code", "known_error": "In our tests on over 100 crystals, our DFT code's and VASP's mean charges of an element differed by 0.01 e in the median, and by about 0.3 e at most, in perchlorates, where our DFT code's match a calculation with all the electrons."}, "notes": ["Sites are numbered by element in the order of the structure's list, and are given only where an element's atoms differ by 0.05 e or more.", "A Bader charge is not an oxidation state: in a salt it's usually smaller, and in an alloy it also counts how the atoms share the space.", "Our own script averages the atoms' charges, and gives any maximum of the density on a bond between two like atoms of a non-metal or metalloid to those atoms.", "Electrons between the atoms, as in an electride, count as an atom's unless the density has a maximum there."], "caution": "The crystal's structure or ground state is in some doubt; see the notes after the results.", "structure": {"cell": {"a": 6.074, "c": 4.424}, "sites": [["Sc", "2a", 0, 0, 0], ["Sc", "4h", 0.2018, 0.7018, 0.5], ["Si", "2d", 0, 0.5, 0], ["N", "2b", 0, 0, 0.5]], "relaxed_in": "r²SCAN", "starting_structure": "a calculated one, made by putting other elements into a structure from the Materials Project or the Crystallography Open Database and relaxing it with the learned potential PET-OMat"}, "values": {"mean_charges_e": {"Sc": 1.49, "Si": -2.45, "N": -2.04}, "charges_of_unlike_sites_e": {"Sc1": 1.53, "Sc2": 1.47}, "mean_basin_volumes_Å3": {"Sc": 11.4, "Si": 33.4, "N": 14.1}}, "ground_state": {"method": "r²SCAN", "program": "our DFT code", "energy_above_hull_meV_per_atom": 66, "magnetic_order": "ferromagnetic"}, "notes_on_the_results": {"notes": ["The remaining notes are on the crystal's structure and ground state.", "DFT often gives a metal weak moments that the real one lacks, so this one's may not be real."]}, "run_times": {"this_property": ["Our DFT code, r²SCAN single point with Bader charges (10 atoms, 512 k-points, spin-polarised): 47 s on 4 vCPUs (AMD EPYC)."]}}